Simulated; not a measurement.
{"series": "Capture at the levels of v_Zn in zinc-blende ZnS", "what_changes": "the charge", "about": "These values are gathered from the members' own records, and the series may have further members that aren't given here. A pair of members is compared in the methods that have both. The methods disagree on it if two put it in opposite orders, each by more than any stated margin, and it's otherwise too close to tell if one is within that margin. Signs are counted likewise. A percentage is null where the mean size is within the margin. Agreement between methods doesn't show that they're right.", "quantities": [{"quantity": "the level above the valence band, in eV", "methods_and_checks": ["DFT, in supercells of 120 to 224 sites, with the screened hybrid HSE06, r²SCAN with 1/ε∞ of exact exchange (DD-r²SCAN), the middle-range hybrid HISS and plain r²SCAN. Each has its own band edges and its own curves, along the line between the two charges' minima. A small v is a vacancy. HSE06's levels passed their lab check, missing 55 measured ones, mostly in Si, Ge and GaN, by 0.13 eV on average (10% of the gap), while HISS's and r²SCAN's failed it. HSE06's differences within a host missed by 0.14 eV, nearly their own mean size, its only three in oxides were about 0.4 eV too shallow, and no gate oxide or silicon nitride was checked."], "members": [{"member": "(+1/0)", "note": "It's outside the gap in r²SCAN.", "HSE06": 0.16, "HISS": 0.42, "r²SCAN": -0.05}, {"member": "(0/-1)", "note": "-1 is never the stable charge. Its own record has further notes.", "HSE06": 1.01, "DD-r²SCAN": 1.05, "HISS": 1.25, "r²SCAN": 0.15}, {"member": "(-1/-2)", "note": "-1 is never the stable charge.", "HSE06": 0.87, "DD-r²SCAN": 1.11, "HISS": 1.14, "r²SCAN": 0.6}]}, {"quantity": "the mean of the two charges' relaxation energies, in eV", "methods_and_checks": ["DFT, in supercells of 120 to 224 sites, with the screened hybrid HSE06, r²SCAN with 1/ε∞ of exact exchange (DD-r²SCAN), the middle-range hybrid HISS and plain r²SCAN. Each has its own band edges and its own curves, along the line between the two charges' minima. A small v is a vacancy. These missed their lab check: 20 in HSE06, mostly in GaN, were too large by 0.17 eV on average (53% of their mean), as an offset and not a factor, though changes within a host were good to 28%."], "members": [{"member": "(+1/0)", "note": "HSE06's, DD-r²SCAN's and r²SCAN's rest on an extended curve.", "HSE06": 0.37, "r²SCAN": 0.15}, {"member": "(0/-1)", "note": "-1 is never the stable charge. Its own record has further notes. HSE06's, DD-r²SCAN's and r²SCAN's rest on an extended curve. In HISS the relaxation energy of v_Zn(0) is from a calculated point that the curves leave out, where the carrier has partly spread.", "HISS": 2.16}, {"member": "(-1/-2)", "note": "-1 is never the stable charge.", "HSE06": 0.33, "DD-r²SCAN": 0.38, "HISS": 0.51, "r²SCAN": 0.14}]}, {"quantity": "the classical barrier to capturing an electron, in eV, where the level is in the gap and the curves give one under 2.5", "methods_and_checks": ["DFT, in supercells of 120 to 224 sites, with the screened hybrid HSE06, r²SCAN with 1/ε∞ of exact exchange (DD-r²SCAN), the middle-range hybrid HISS and plain r²SCAN. Each has its own band edges and its own curves, along the line between the two charges' minima. A small v is a vacancy. These missed their lab check: half of 16 in HSE06 were 0.12 to 2.3 eV where the measured activation energy is under 0.09, so a high one doesn't show that the real capture is slow."], "members": [{"member": "(+1/0)", "note": "HSE06's is over 2.5."}, {"member": "(0/-1)", "note": "-1 is never the stable charge. Its own record has further notes. DD-r²SCAN's rests on an extended curve.", "HSE06": 0.0, "DD-r²SCAN": 0.03, "HISS": 0.0, "r²SCAN": 0.0}, {"member": "(-1/-2)", "note": "-1 is never the stable charge."}]}, {"quantity": "the classical barrier to capturing a hole, in eV, where the level is in the gap and the curves give one under 2.5", "methods_and_checks": ["DFT, in supercells of 120 to 224 sites, with the screened hybrid HSE06, r²SCAN with 1/ε∞ of exact exchange (DD-r²SCAN), the middle-range hybrid HISS and plain r²SCAN. Each has its own band edges and its own curves, along the line between the two charges' minima. A small v is a vacancy. These missed their lab check: half of 16 in HSE06 were 0.12 to 2.3 eV where the measured activation energy is under 0.09, so a high one doesn't show that the real capture is slow."], "members": [{"member": "(+1/0)", "note": "HSE06's, DD-r²SCAN's and HISS's rest on an extended curve.", "HSE06": 0.02, "DD-r²SCAN": 0.0, "HISS": 0.0}, {"member": "(0/-1)", "note": "-1 is never the stable charge. Its own record has further notes. HSE06's is not found, as the level stops moving. HISS's and r²SCAN's rest on an extended curve."}, {"member": "(-1/-2)", "note": "-1 is never the stable charge. HSE06's is 0.4 to 0.7, by where the extension begins. HISS's and r²SCAN's rest on an extended curve."}]}]}